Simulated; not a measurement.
{"formula": "Mg8Rh2Ga", "space_group": "C2/m", "property": "electric field gradients and quadrupole couplings", "method": {"name": "r²SCAN", "program": "dft", "known_error": "In our tests on 74 crystals, 83 quadrupole couplings of various elements lay typically 10% from the measured ones, and within 25% four times in five, though small ones can be far off."}, "notes": ["The gradients are for atoms at rest. Vzz is the tensor's principal value of largest size. A coupling is the size of eQVzz/h, for the isotope's tabulated quadrupole moment Q (Stone, IAEA, INDC(NDS)-0833, 2021). A site's number counts its element's sites in the structure's order."], "caution": "Some of these results are doubtful; see the notes after them.", "values": {"sites": {"Mg1": {"Vzz_1e21_V_per_m2": -1.29, "asymmetry": 0.48, "isotope": "25Mg", "quadrupole_coupling_size_MHz": 6.2, "highest_NQR_line_MHz": 1.79}, "Mg2": {"Vzz_1e21_V_per_m2": -0.99, "asymmetry": 0.88, "isotope": "25Mg", "quadrupole_coupling_size_MHz": 4.76, "highest_NQR_line_MHz": 1.29}, "Mg3": {"Vzz_1e21_V_per_m2": -0.62, "asymmetry": 0.83, "isotope": "25Mg", "quadrupole_coupling_size_MHz": 2.98, "highest_NQR_line_MHz": 0.809}, "Mg4": {"Vzz_1e21_V_per_m2": -1.54, "asymmetry": 0.03, "isotope": "25Mg", "quadrupole_coupling_size_MHz": 7.42, "highest_NQR_line_MHz": 2.23}, "Rh": {"Vzz_1e21_V_per_m2": 1.67, "asymmetry": 0.2}, "Ga": {"Vzz_1e21_V_per_m2": 6.7, "asymmetry": 0.64, "Vzz_axis": "at 49° to its shortest bond (to Mg)", "isotope": "69Ga", "quadrupole_coupling_size_MHz": 27.7, "highest_NQR_line_MHz": 14.8}}}, "structure": {"cell": {"a": 14.424, "b": 4.466, "c": 6.802, "beta": 113.11}, "sites": [["Mg", "4i", 0.1204, 0, 0.4562], ["Mg", "4i", 0.1776, 0, 0.9223], ["Mg", "4i", 0.3348, 0, 0.7677], ["Mg", "4i", 0.4638, 0, 0.2681], ["Rh", "4i", 0.2941, 0, 0.3451], ["Ga", "2a", 0, 0, 0]], "relaxed_in": "r²SCAN", "starting_structure": "a calculated one from the Alexandria database"}, "ground_state": {"method": "r²SCAN", "program": "dft", "energy_above_hull_meV_per_atom": 49, "magnetic_order": "none"}, "notes_on_the_results": {"notes": ["By Löwdin's projections, Ga's p orbital along the axis of Vzz holds 1.08 electrons, and the two across it 1.33 each on average. These counts move charge from anions to cations, so they compare only between sites with like neighbours, and to about 0.03 electron. In our tests such counts followed large changes of a gradient, but not always those of about 10%.", "At Mg1, Mg2, Mg3, Mg4 and Rh, a coarser mesh of k-points may change the gradient by up to a quarter, or by 0.04 × 10²¹ V/m² where it is small.", "Where the asymmetry is near 1, Vzz's sign and axis say little."]}, "run_times": {"this_property": ["r²SCAN single point with electric field gradients, 2 runs (11 atoms): 10 s (432 k-points) and 18 s (1,024 k-points) on 16 vCPUs (AMD EPYC).", "r²SCAN single point (11 atoms, 432 k-points): 14 s on 16 vCPUs (AMD EPYC).", "Together these used 11 vCPU-minutes."]}}